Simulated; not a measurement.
{"formula": "Mg2CdS3", "space_group": "Fdd2", "property": "point defect", "of": {"defect": "N on S's site", "site": ["S", "16b", 0.0003, 0.2464, 0.3703]}, "method": {"name": "HSE06 supercell at one k-point, with the atoms held where r²SCAN left them after a search in PBEsol, and corrected for its size", "program": "VASP 6.6.1, with our DFT code for the band gap and the permittivities, and pydefect 0.10.1 for the correction"}, "notes": ["Each charge's spin was chosen at a k-point that splits degenerate levels, and in PBEsol unless another came close there, so a higher one may be the true one. Only the nearest neighbours are listed, so longer bonds may be left out.", "The remaining notes are on the crystal's structure and ground state.", "The gap in r²SCAN is typically 20 to 30% too narrow, by our tests."], "caution": "Some of these results are doubtful; see the notes after them.", "values": {"host_band_gap_eV": 3.57, "stable_charges": [3, 2, 1, 0, -1], "transition_levels": [{"charges": "+3/+2", "above_valence_band_eV": 0.06, "below_conduction_band_eV": 3.51}, {"charges": "+2/+1", "above_valence_band_eV": 0.56, "below_conduction_band_eV": 3.01}, {"charges": "+1/0", "above_valence_band_eV": 1.02, "below_conduction_band_eV": 2.56}, {"charges": "0/-1", "above_valence_band_eV": 1.03, "below_conduction_band_eV": 2.54}]}, "structure": {"cell": {"a": 8.102, "b": 24.308, "c": 11.464}, "sites": [["Mg", "8a", 0, 0, 0], ["Mg", "8a", 0, 0, 0.4994], ["Mg", "16b", 0.0008, 0.166, 0.4989], ["Cd", "16b", 0.0007, 0.3319, 0.4992], ["S", "16b", 0.0003, 0.2464, 0.3703], ["S", "16b", 0.0077, 0.0814, 0.8751], ["S", "16b", 0.0073, 0.4171, 0.8775]], "relaxed_in": "r²SCAN", "starting_structure": "a calculated one from the Alexandria database"}, "ground_state": {"method": "r²SCAN", "program": "our DFT code", "energy_above_hull_meV_per_atom": 21, "magnetic_order": "none"}, "notes_on_the_results": {"notes": ["Charges from +3 to −1 were calculated, in a supercell of 72 atoms whose images lie 11.5 Å apart. There, at one mean-value k-point, away from Γ, VASP relaxed 22 defect structures with PBEsol, and then, with r²SCAN, the best at each charge that the defect held. A relaxation stops, often at its first step in the second functional, once it is predicted to gain under 4 meV more in the first or 8 meV in the second, and that gain is counted. One that runs out of steps may have up to 50 meV left. The size correction (after Kumagai and Oba) uses a static permittivity of 7.0 to 7.1 by axis. Of three sites it is on the one that is lowest at a charge of −1, by 0.00 and 0.11 eV in PBEsol. Its other charges were started only there, and on another site its levels may differ.", "VASP then ran HSE06 on five of the defect's structures and on the perfect cell, with the atoms held. Those are the states that were stable in r²SCAN or might become so, and the hybrid hasn't tested any other charge. The valence-band top is the perfect cell's highest level, moved by r²SCAN's step from its k-point to the true top, and the gap of 3.6 eV is HSE06's by our DFT code.", "As the Fermi level rises through the gap, the defect's charge goes from +3 to +2, then +1, then 0, then −1. (+3/+2) lies 0.06 eV above the valence-band top and 3.51 eV below the conduction-band bottom. (+2/+1) lies 0.56 eV above the valence-band top and 3.01 eV below the conduction-band bottom. (+1/0) lies 1.02 eV above the valence-band top and 2.56 eV below the conduction-band bottom. (0/−1) lies 1.03 eV above the valence-band top and 2.54 eV below the conduction-band bottom.", "Counting from the valence-band top, the study from r²SCAN's energies, in the same gap, has (+3/+2) at 0.07 eV; (+2/+1) at 0.56 eV; (+1/0) at 0.72 eV; (0/−1) at 1.06 eV.", "At a charge of −1, it has 3 Mg at 2.02 Å and 1 Cd at 2.18 Å, where S had 3 Mg at 2.45 Å and 1 Cd at 2.55 Å. At a charge of 0, with one unpaired electron and 78% of the atoms' spin on one N, it has 3 Mg at 2.11 to 2.17 Å and 1 Cd at 2.34 Å, where S had 3 Mg at 2.45 Å and 1 Cd at 2.55 Å. At a charge of +1, it has 1 S at 1.80 Å and 3 Mg at 2.10 Å, where S had 3 Mg at 2.45 Å and 1 Cd at 2.55 Å (of which 1 Cd is now 4.24 Å away), and lies 1.1 Å off the site, and one S atom has moved 1.3 Å towards the defect's site. At a charge of +2, with one unpaired electron and 89% of the atoms' spin on one N and one S, it has 1 S at 1.67 Å and 3 Mg at 2.19 to 2.24 Å, where S had 3 Mg at 2.45 Å and 1 Cd at 2.55 Å (of which 1 Cd is now 4.33 Å away), and lies 1.1 Å off the site, and one S atom has moved 1.5 Å towards the defect's site. At a charge of +3, with two unpaired electrons and 89% of the atoms' spin on one S and one N, it has 1 S at 1.58 Å and 3 Mg at 2.23 to 2.37 Å, where S had 3 Mg at 2.45 Å and 1 Cd at 2.55 Å (of which 1 Cd is now 4.09 Å away), and lies 0.9 Å off the site, and one S atom has moved 1.8 Å towards the defect's site.", "That near the valence-band top, and at so high a charge, (+3/+2) may not lie in the gap at all, given the error of the correction for the cell's size.", "The charge 0 is stable by only 0.01 eV, which is within this method's error, so it may not be stable at all. HSE06 often makes so wide a gap too narrow, by a few tenths of an eV or, in the widest, by over 2 eV, so levels may lie further from one edge or both than is given, and one just inside the true gap may be missed."], "on_the_method": {"known_error": "Only two deep acceptors' levels were checked, which were 0.06 and 0.13 eV deeper than measured."}}, "run_times": {"this_property": ["Our DFT code, r²SCAN single point (24 atoms, 25 k-points): 18 s on 4 vCPUs (Intel Xeon 6975P-C).", "Our DFT code, HSE06 single point (24 atoms, 15 k-points): 1.9 min on 16 vCPUs (Intel Xeon).", "Our DFT code, r²SCAN single point with band energies (24 atoms, 32 k-points, bands at 4 k-points): 29 s on 4 vCPUs (Intel Xeon 6975P-C).", "Our DFT code, r²SCAN DFPT Γ-point phonons, permittivity and Born charges with their ground state (24 atoms, 25 k-points, further k-points of its own for the field's response): 98 s on 16 vCPUs (AMD EPYC).", "pydefect, finite-size charge corrections, 27 runs: 2 to 3 s each on 4 vCPUs (AMD EPYC), summing to 64 s.", "Its runs, timed or not, include those on the perfect crystal, and the semilocal search for the defect's structures."]}}